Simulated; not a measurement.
{"formula": "BaSr2Ge", "space_group": "Cmcm", "property": "relaxed structure and formation energy", "method": {"name": "r²SCAN", "program": "dft", "known_error": "On alloys and other crystals with few anions or none in our tests, it missed measured formation enthalpies by 0.05 eV per atom and volumes by 1.5% on average. Its competing phases and elements may have used any of our builds. Put on one zero, their energies agreed within 0.13 meV per atom in nine of ten, but about one magnetic run in fifty ended in another state."}, "notes": ["A learned potential took the relaxation's first steps, and DFT finished it. No distortion of lower symmetry was looked for, except any that an order of spins or orbitals brings, so the crystal may be unstable against one.", "The states at the Fermi level are averaged over about 0.1 eV.", "The formation energy is relative to bcc Ba, fcc Sr (ferromagnetic in r²SCAN, unlike the real metal; the moments lower that metal by about 8 meV per Sr atom) and diamond Ge."], "values": {"formation_energy_eV_per_atom": -0.434, "cohesive_energy_eV_per_atom": 2.81, "band_gap_eV": 0.0, "states_at_fermi_level_per_eV_per_atom": 0.28, "unenhanced_sommerfeld_coefficient_mJ_per_K2_per_mol_of_atoms": 0.66, "density_g_per_cm3": 3.76, "volume_Å3_per_atom": 42.57, "magnetic_order": "ferrimagnetic", "kind_of_order_is_decided_in_this_method": true, "net_moment_μB_per_formula_unit": 0.09, "dimensions_of_bonding": 3, "is_polar": false, "nearest_neighbours_Å": {"Sr–Ge": 3.3, "Ba–Ge": 3.51}, "neighbours": {"Ba": "2 Ge at 3.51 Å (86° apart) and 10 Sr (4 at 4.11, 2 at 4.32 and 4 at 4.46 Å)", "Sr": "3 Ge (2 at 3.30 and 1 at 3.40 Å), 3 Sr (1 at 3.64 and 2 at 3.85 Å) and 5 Ba (2 at 4.11, 1 at 4.32 and 2 at 4.46 Å)", "Ge": "6 Sr (4 at 3.30 and 2 at 3.40 Å) and 2 Ba at 3.51 Å"}, "energy_above_hull_meV_per_atom": null}, "structure": {"cell": {"a": 4.798, "b": 14.396, "c": 9.86}, "sites": [["Ba", "4c", 0, 0.0726, 0.25], ["Sr", "8f", 0, 0.3444, 0.0655], ["Ge", "4c", 0, 0.7504, 0.25]], "relaxed_in": "r²SCAN", "before_relaxation": {"source": "a calculated one from the Alexandria database", "space_group": "Cmcm", "cell": {"a": 4.803, "b": 14.405, "c": 9.931}, "sites": [["Ba", "4c", 0, 0.0719, 0.25], ["Sr", "8f", 0, 0.3447, 0.0647], ["Ge", "4c", 0, 0.7516, 0.25]]}}, "notes_on_the_results": {"notes": ["The energy above the hull has no value, since the competing phases weren't searched for spins that no one atom holds, which could lower them too. Nor were the elements, so the formation energy may be too low. The crystal's state without spin lies at least 89 meV per atom above the hull, by our list of measured and predicted phases in the same method, and perhaps much more.", "The spin density's absolute value adds up to 1.08 μB per formula unit, and the moments within atomic spheres, without their signs, to 0.07. Before it's relaxed, this state lies 24 meV per atom below the one without spin. DFT often gives a metal weak moments that the real one lacks, so this one's may not be real.", "The lowest antiferromagnetic state lies 2.2 meV per atom above this one, with the full k-points and before either is relaxed.", "It has no gap, as the valence and conduction bands overlap, by at least 0.44 eV."]}, "run_times": {"relaxation_and_ground_state": ["The learned potential PET-MAD, first guess at the structure, which DFT may not use (8 atoms): 14 s on 4 vCPUs (AMD EPYC).", "r²SCAN single point, 3 runs (8 atoms): from 12 s (45 k-points, spin-polarised) to 28 s (96 k-points, spin-polarised, light settings) on 4 vCPUs (AMD EPYC), summing to 52 s.", "r²SCAN relaxation, 3 runs (8 atoms): from 20 s (120 k-points, spin-polarised, 6 steps) to 25 s (288 k-points, 7 steps) on 16 vCPUs (AMD EPYC), summing to 66 s.", "r²SCAN single point, 24 runs: from 8 s (8 atoms, 48 k-points, light settings) to 3.0 min (8 atoms, 288 k-points, spin-polarised) on 4 vCPUs (Intel Xeon), summing to 25 min.", "r²SCAN single point (16 atoms, 160 k-points, spin-polarised): 27 min on 4 vCPUs (Intel Xeon).", "r²SCAN single point (16 atoms, 160 k-points, spin-polarised): 9.8 min on 16 vCPUs (Intel Xeon).", "r²SCAN relaxation, 2 runs (8 atoms, spin-polarised): 2.2 min (120 k-points, 6 steps) and 2.8 min (320 k-points, 3 steps) on 4 vCPUs (Intel Xeon).", "r²SCAN single point with band energies, 6 runs (8 atoms, 320 k-points, spin-polarised): from 63 s (bands at 10 k-points) to 3.0 min (bands at 140 k-points) on 4 vCPUs (Intel Xeon), summing to 12 min.", "Together these used 7.6 vCPU-hours."]}}